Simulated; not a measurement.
{"formula": "Ca3Al2O6", "space_group": "I4/mmm", "property": "point defect", "of": {"defect": "interstitial Ca"}, "method": {"name": "r²SCAN supercell at one k-point, searched from several starting structures in PBEsol, relaxed in VASP, given its energies by single points in our DFT code, corrected for its size, and set against HSE06's band edges", "program": "VASP 6.6.1 for the supercells' structures, with our DFT code for their energies, our DFT code for the band edges and the permittivity, and pydefect 0.10.1 for the correction", "known_error": "This sort of defect wasn't checked systematically, but donors' levels deeper than 0.1 eV were 0.4 eV from measured ones on average, and anion vacancies' 0.6 eV; formation energies were 0.5 eV off for Schottky and Frenkel pairs, nearly all in halides, and a like calculation of neutral oxygen vacancies was 0.8 eV off. All those tests but the oxygen vacancies' had VASP's energies for the supercells, and not our DFT code's. The cells weren't relaxed again in our DFT code, which would usually change the energies only slightly. A capture's relaxation and emission peak are more sensitive to that."}, "notes": ["Charges from +2 to 0 were calculated, in a supercell of 99 atoms whose images lie 11.0 Å apart. There, at one mean-value k-point, away from Γ, VASP relaxed seven defect structures with PBEsol, and then, with r²SCAN, the best at each charge that the defect held. A relaxation stops, often at its first step in the second functional, once it is predicted to gain under 4 meV more in the first or 8 meV in the second, and that gain is counted. One that runs out of steps may have up to 50 meV left. The size correction (after Kumagai and Oba) uses a static permittivity of 12.1 to 17.3 by axis.", "Only its likeliest places were calculated, so a lower one may have been missed. Only the nearest neighbours are listed, so longer bonds may be left out. HSE06 often makes so wide a gap too narrow, by a few tenths of an eV or, in the widest, by over 2 eV, so levels may lie further from one edge or both than is given, and one just inside the true gap may be missed. The edges' error also passes into the formation energies of charged states, and of those with a shallow or localised carrier.", "The remaining notes are on the crystal's structure and ground state.", "The gap in r²SCAN is typically 20 to 30% too narrow, by our tests."], "caution": "Some of these results are doubtful; see the notes after them.", "values": {"host_band_gap_eV": 4.21, "stable_charges": [2, 1, 0], "further_charges_may_be_stable": true, "transition_levels": [{"charges": "+2/+1", "above_valence_band_eV": 3.33, "below_conduction_band_eV": 0.88}, {"charges": "+1/0", "above_valence_band_eV": 3.75, "below_conduction_band_eV": 0.46}], "formation_energy_with_fermi_level_at_valence_band_top_eV": {"+2": -1.71, "+1": 1.63, "0": 5.38}, "formation_energy_with_fermi_level_in_mid_gap_eV": 2.5, "growth_for_these_energies": {"favours_the_defect": "most", "chemical_potentials_from_elements_at_0_K_eV": {"Ca": -0.88}, "in_equilibrium_with": ["the phases into which the crystal would decompose, in its place", "solid CaO from the Materials Project", "solid Ca₂Al₂O₅ from the Materials Project", "solid CaAl₂ from the Materials Project"]}, "opposite_growth": {"chemical_potentials_from_elements_at_0_K_eV": {"Ca": -5.34}, "in_equilibrium_with": ["the phases into which the crystal would decompose, in its place", "O₂ gas at 1000 K and 1 bar", "solid CaO from the Materials Project"], "adds_to_formation_energy_eV": 4.46}, "unpaired_electrons": {"+2": 0, "+1": 1, "0": 0}, "capture_of_a_carrier": {"charge_before": 1, "captures": "hole", "zero_phonon_line_eV": 3.33, "relaxation_energy_eV": 1.37, "mean_phonon_energy_meV": 72, "huang_rhys_factor": 19.1, "classical_barrier_to_nonradiative_capture_eV": 0.71, "emission_peak_if_radiative_eV": 1.97, "emission_width_at_300_K_eV": 0.78}}, "structure": {"cell": {"a": 3.655, "c": 18.892}, "sites": [["Ca", "2a", 0, 0, 0], ["Ca", "4e", 0, 0, 0.1829], ["Al", "4e", 0, 0, 0.3975], ["O", "4e", 0, 0, 0.3031], ["O", "8g", 0, 0.5, 0.0832]], "relaxed_in": "r²SCAN", "starting_structure": "a calculated one from the Open Quantum Materials Database"}, "ground_state": {"method": "r²SCAN", "program": "our DFT code", "energy_above_hull_meV_per_atom": 42, "magnetic_order": "none"}, "notes_on_the_results": {"notes": ["Aligned by the mean electrostatic potential, HSE06's valence-band top lies 0.82 eV below r²SCAN's, and its conduction-band bottom 0.18 eV above r²SCAN's, whose gap is 3.21 eV with the supercell's settings. Unless it is said below, a deep level stays put while those edges move, so its depth changes by that edge's shift.", "The formation energies and levels are from single points in our DFT code with r²SCAN, at the same k-point, on the structures that VASP relaxed: the perfect cell's and the defect's at charges of +2, +1 and 0. The elements' energies are our DFT code's too, as the chemical potentials are. The structures, the spins, the orbitals that decide which states count and the relaxation that follows a capture are VASP's. So are r²SCAN's own gap and band edges above.", "At a charge of +2, it has 6 O at 2.25 to 2.50 Å and 4 Ca at 2.67 Å. At a charge of +1, with one unpaired electron, it has 6 O at 2.26 to 2.46 Å and 4 Ca at 2.68 Å. At a charge of 0, it has 6 O at 2.25 to 2.44 Å and 4 Ca at 2.69 Å, and 2 O atoms have moved 0.7 Å towards it.", "These energies put the crystal 42 meV per atom above its competing phases of other formulas, so it is taken as level with them, which narrows the chemical potentials' range or fixes them. From its element at 0 K, whatever else that would form, it costs 0.88 eV less.", "At a charge of +1 the defect can capture a hole from the valence-band top, which frees 3.33 eV. The atoms then move, by 1.9 amu^½ Å in mass-weighted distance, and give 1.37 eV to phonons, so the emission peaks at 1.97 eV. Of that relaxation, 0.28 eV is the correction for the cell's size, mostly for the ions' polarisation beyond it. The motion and its forces are only those within the cell. By the forces that set off that motion, the phonons' mean energy is 72 meV, and so the Huang–Rhys factor is 19. That makes the band 0.74 eV wide at half its height in the cold, and 0.78 eV at 300 K. The two states' parabolas cross 0.71 eV up, which is the classical barrier to capture without light. Any error in HSE06's gap passes into these energies. Stiff modes rule the phonons' mean energy, so the Huang–Rhys factor is a lower bound. In our tests in GaN, this method's emission peaks were 0.15 to 0.9 eV too low.", "No run was made at a negative charge, since the search stops where PBEsol shows no level of the defect's own for more electrons, so such a state isn't ruled out. Not every starting structure settled in the search for a distortion that traps an electron at a charge of +2, so a lower state at a charge of +1 may have been missed.", "O₂ is taken as no richer than at 1000 K and 1 bar, and all else is at 0 K. With the Fermi level less than 0.85 eV above the valence-band top its energy is below zero, so it would form until it had pushed the Fermi level back."]}, "run_times": {"this_property": ["Our DFT code, r²SCAN single point, 5 runs: from 6 s (11 atoms, 100 k-points) to 63 s (100 atoms, 1 k-point, spin-polarised, charged cell) on 4 vCPUs (Intel Xeon), summing to 2.4 min.", "Our DFT code, HSE06 single point with band energies (11 atoms, 49 k-points, bands at 1 k-point): 10 s on 16 vCPUs (AMD EPYC).", "Our DFT code, r²SCAN single point with band energies (11 atoms, 144 k-points, bands at 4 k-points): 5 s on 4 vCPUs (Intel Xeon 6975P-C).", "Our DFT code, r²SCAN DFPT Γ-point phonons, permittivity and Born charges with their ground state (11 atoms, 100 k-points, further k-points of its own for the field's response): 15 s on 16 vCPUs (AMD EPYC).", "pydefect, finite-size charge corrections, 9 runs: 2 to 3 s each on 4 vCPUs, summing to 25 s.", "Its runs, timed or not, include those on the perfect crystal, and any on an element, but not those behind its hull of competing phases."]}}